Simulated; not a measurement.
{"series": "β-Hydride elimination from OiPr in MH3(OiPr), in the gas", "what_changes": "the central atom, M", "about": "These values are gathered from the members' own records, and the series may have further members that aren't given here. A pair of members is compared in the methods that have both. The methods disagree on it if two put it in opposite orders, each by more than any stated margin, and it's otherwise too close to tell if one is within that margin. Signs are counted likewise. A percentage is null where the mean size is within the margin. Agreement between methods doesn't show that they're right.", "quantities": [{"quantity": "the reaction's enthalpy at 298 K, in kJ/mol", "methods_and_checks": ["Single points, in Gaussian bases, on PBE0-D3(BJ) structures, with shared vibrational and spin–orbit terms. CCSD(T) is in a triple-zeta basis, with MP2's correction to quadruple zeta. A member may never have been made. The check that follows covers only the members that are marked as within it. On 16 measured enthalpies of reductive elimination (of H2, CH4, SiH4 or a halogen, mostly from groups 13 and 14), ωB97M-V is off by a mean of 11 kJ/mol (3.7%), and passes the marks that were set beforehand."], "members": [{"member": "SiH3(OiPr)", "ωB97M-V": 130.9, "PBE0-D3(BJ)": 131.0, "r²SCAN-D4": 128.2, "ωB97M(2)": 130.7, "CCSD(T)": 134.1}, {"member": "GeH3(OiPr)", "ωB97M-V": 63.1, "PBE0-D3(BJ)": 65.7, "r²SCAN-D4": 61.6, "ωB97M(2)": 66.0, "CCSD(T)": 67.2}, {"member": "SnH3(OiPr)", "ωB97M-V": 59.2, "PBE0-D3(BJ)": 61.5, "r²SCAN-D4": 60.9, "ωB97M(2)": 62.6, "CCSD(T)": 64.6}], "agreement": {"margin": 4.0, "all methods": {"on_each_member's_sign": {"agree": 3, "disagree": 0}, "on_each_pair's_order": {"agree": 2, "disagree": 0, "too_close_to_tell": 1}}, "PBE0-D3(BJ) against ωB97M-V": {"on_each_member's_sign": {"agree": 3, "disagree": 0}, "on_each_pair's_order": {"agree": 2, "disagree": 0, "too_close_to_tell": 1}, "mean_difference": 1.67, "mean_absolute_difference_as_percent_of_the_mean_size": 2.0, "mean_absolute_difference_in_changes_between_members_as_percent_of_their_mean_size": 3.5}, "r²SCAN-D4 against ωB97M-V": {"on_each_member's_sign": {"agree": 3, "disagree": 0}, "on_each_pair's_order": {"agree": 2, "disagree": 0, "too_close_to_tell": 1}, "mean_difference": -0.833, "mean_absolute_difference_as_percent_of_the_mean_size": 2.3, "mean_absolute_difference_in_changes_between_members_as_percent_of_their_mean_size": 6.1}, "ωB97M(2) against ωB97M-V": {"on_each_member's_sign": {"agree": 3, "disagree": 0}, "on_each_pair's_order": {"agree": 2, "disagree": 0, "too_close_to_tell": 1}, "mean_difference": 2.03, "mean_absolute_difference_as_percent_of_the_mean_size": 2.6, "mean_absolute_difference_in_changes_between_members_as_percent_of_their_mean_size": 5.0}, "CCSD(T) against ωB97M-V": {"on_each_member's_sign": {"agree": 3, "disagree": 0}, "on_each_pair's_order": {"agree": 2, "disagree": 0, "too_close_to_tell": 1}, "mean_difference": 4.23, "mean_absolute_difference_as_percent_of_the_mean_size": 5.0, "mean_absolute_difference_in_changes_between_members_as_percent_of_their_mean_size": 3.1}}}, {"quantity": "the saddle point's enthalpy over the separate reactants at 298 K, in kJ/mol", "methods_and_checks": ["Single points, in Gaussian bases, on PBE0-D3(BJ) structures, with shared vibrational and spin–orbit terms. CCSD(T) is in a triple-zeta basis, with MP2's correction to quadruple zeta. A member may never have been made. The check that follows covers only the members that are marked as within it. A check on 9 measured activation energies (of β-hydride elimination from alkyls of B, Al and Ga, and of the decay of SiH4, Si2H6 and GeH4) missed its marks, as only 5 gave a saddle in PBE0. With ωB97M-V added for such saddles, 9 of the same cases give one, and ωB97M-V is off by a mean of 10 kJ/mol (6.3%), and most on Si2H6, whose saddle lies under its products. Its changes between like molecules are 83% off, and too few are clear for a verdict."], "members": [{"member": "SiH3(OiPr)", "ωB97M-V": 277.3, "PBE0-D3(BJ)": 265.9, "r²SCAN-D4": 261.7, "ωB97M(2)": 283.1, "CCSD(T)": 287.0}, {"member": "GeH3(OiPr)", "ωB97M-V": 255.3, "PBE0-D3(BJ)": 244.7, "r²SCAN-D4": 240.1, "ωB97M(2)": 261.5, "CCSD(T)": 262.8}, {"member": "SnH3(OiPr)", "ωB97M-V": 204.3, "PBE0-D3(BJ)": 194.8, "r²SCAN-D4": 187.9, "ωB97M(2)": 209.3, "CCSD(T)": 209.4}], "agreement": {"margin": 4.0, "all methods": {"on_each_member's_sign": {"agree": 3, "disagree": 0}, "on_each_pair's_order": {"agree": 3, "disagree": 0}}, "PBE0-D3(BJ) against ωB97M-V": {"on_each_member's_sign": {"agree": 3, "disagree": 0}, "on_each_pair's_order": {"agree": 3, "disagree": 0}, "mean_difference": -10.5, "mean_absolute_difference_as_percent_of_the_mean_size": 4.3, "mean_absolute_difference_in_changes_between_members_as_percent_of_their_mean_size": 2.6}, "r²SCAN-D4 against ωB97M-V": {"on_each_member's_sign": {"agree": 3, "disagree": 0}, "on_each_pair's_order": {"agree": 3, "disagree": 0}, "mean_difference": -15.7, "mean_absolute_difference_as_percent_of_the_mean_size": 6.4, "mean_absolute_difference_in_changes_between_members_as_percent_of_their_mean_size": 1.6}, "ωB97M(2) against ωB97M-V": {"on_each_member's_sign": {"agree": 3, "disagree": 0}, "on_each_pair's_order": {"agree": 3, "disagree": 0}, "mean_difference": 5.67, "mean_absolute_difference_as_percent_of_the_mean_size": 2.3, "mean_absolute_difference_in_changes_between_members_as_percent_of_their_mean_size": 1.6}, "CCSD(T) against ωB97M-V": {"on_each_member's_sign": {"agree": 3, "disagree": 0}, "on_each_pair's_order": {"agree": 3, "disagree": 0}, "mean_difference": 7.43, "mean_absolute_difference_as_percent_of_the_mean_size": 3.0, "mean_absolute_difference_in_changes_between_members_as_percent_of_their_mean_size": 6.3}}}]}